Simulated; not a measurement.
{"formula": "EuAgSb", "space_group": "P6_3/mmc", "property": "electric field gradients and quadrupole couplings", "method": {"name": "r²SCAN+rVV10", "program": "dft", "known_error": "In our tests on 74 crystals, none a known magnet or with a U, 83 quadrupole couplings lay typically 10% from the measured ones, but small ones can be far off, and in four salts with nearly degenerate d orbitals Fe's Mössbauer splittings were mostly 1.6 to 3 times too large."}, "notes": ["The gradients are for atoms at rest. Vzz is the tensor's principal value of largest size. A coupling is the size of eQVzz/h, for the isotope's tabulated quadrupole moment Q (Stone, IAEA, INDC(NDS)-0833, 2021).", "Spin–orbit coupling is left out, which can move the gradients at and beside Eu and Sb. In our tests it moved some heavy elements' by next to nothing, and Bi's in Bi₂Se₃ by over half.", "We haven't compared a gradient at Eu with measurement, so the known error doesn't cover it.", "The gradients are those of the magnetic state, whose order, uneven filling of the orbitals or slight distortion can give a site a gradient or an asymmetry that the structure's symmetry forbids. Where it makes a site's atoms differ, the largest is given. An NQR line leaves out the hyperfine field of that order, which would split it.", "The remaining notes are on the crystal's structure and ground state.", "r²SCAN puts Eu's filled 4f levels too high, which narrows the gap of a compound of divalent Eu or closes it, and its volume can be 5% too small."], "caution": "Some of these results are doubtful; see the notes after them.", "values": {"sites": {"Eu": {"Vzz_1e21_V_per_m2": 0.76, "asymmetry": 0.0, "isotope": "151Eu", "quadrupole_coupling_size_MHz": 16.7, "highest_NQR_line_MHz": 5.0}, "Ag": {"Vzz_1e21_V_per_m2": 13.8, "asymmetry": 0.0}, "Sb": {"Vzz_1e21_V_per_m2": -14.1, "asymmetry": 0.0, "Vzz_axis": "along c", "isotope": "121Sb", "quadrupole_coupling_size_MHz": 185, "highest_NQR_line_MHz": 55.5}}}, "structure": {"cell": {"a": 4.745, "c": 8.111}, "sites": [["Eu", "2a", 0, 0, 0], ["Ag", "2c", "1/3", "2/3", 0.25], ["Sb", "2d", "1/3", "2/3", 0.75]], "relaxed_in": "r²SCAN+rVV10", "starting_structure": "a measured one from the Crystallography Open Database"}, "ground_state": {"method": "r²SCAN+rVV10", "program": "dft", "energy_above_hull_meV_per_atom": 0, "magnetic_order": "ferromagnetic"}, "notes_on_the_results": {"notes": ["By Löwdin's projections, Sb's p orbital along the axis of Vzz holds 1.42 electrons, and the two across it 1.28 each on average. These counts move charge from anions to cations, so they compare only between sites with like neighbours, and to about 0.03 electron. In our tests an imbalance of under 0.2 electron followed the gradient poorly.", "At Eu and Ag, a coarser mesh of k-points may change the gradient by up to a quarter, or by 0.04 × 10²¹ V/m² where it is small.", "The remaining notes are on the crystal's structure and ground state.", "Spin–orbit coupling takes the ground state's density of states at the Fermi level from 0.16 to 0.39 per eV per atom.", "r²SCAN+rVV10 can choose the wrong magnetic order in a metal."]}, "run_times": {"this_property": ["r²SCAN+rVV10 single point with electric field gradients, 2 runs (6 atoms, spin-polarised): 30 s (1,568 k-points) and 57 s (2,890 k-points) on 16 vCPUs (AMD EPYC).", "r²SCAN+rVV10 single point (6 atoms, 648 k-points, spin-polarised): 73 s on 4 vCPUs (AMD EPYC).", "Together these used 28 vCPU-minutes."]}}